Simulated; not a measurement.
{"fragment": "RuOF4", "formula": "RuOF4", "covered_by": "NH*, 8 in the cell, or 7.9 a nm²", "face": "Ru(0001)", "about": "Part of a network of reactions for the thermal atomic layer deposition of Ru on itself. The slab was cut from the crystal at rev-vdW-DF2's lattice (a = 2.711, c = 4.276 Å), and is 6.4 Å thick, with its lowest 50% of atoms held. In rev-vdW-DF2's tests of this slab with Cl, CO and an adatom, a finer k-mesh than the energies' moved an energy of adsorption by up to 0.01 eV (0.5%), a wider cell (where the site was the same) by 0.01 eV (0.6%), and more held layers by 0.07 eV (3.3%), where the percentages are of those energies' mean size.", "method": "Plane-wave PAW DFT in our DFT code. rev-vdW-DF2 made the structures and vibrations, from starts that learned potentials proposed, and r²SCAN+rVV10, optB88-vdW and RPBE are single points on those structures. optB88-vdW is close kin to rev-vdW-DF2, so their agreement shows little. RPBE has no dispersion, so it binds large fragments too weakly, to the slab and to each other. A star marks what is adsorbed. Energies are electronic, with no zero-point energy unless they say so. PET-MAD ran with D3 dispersion. The slab is Ru64, with its lowest 32 atoms held, in a cell of 1.02 nm² by 22.5 Å, with a dipole correction. Its k-mesh is 2×2 shifted for structures and 3×3 shifted for energies, which are extrapolated from a Gaussian smearing of 0.2 eV. Each energy had a search for lower electronic states. rev-vdW-DF2's also tested for a magnet, and the other methods have spin only where it found one. In a bond or a structure the slab's atoms are marked (s) and the layer's (l), and z is from the slab's highest atom under the layer alone. Atoms count as bonded within 1.22 times the sum of their covalent radii plus 0.1 Å, and hollows of different stacking aren't told apart. Wavenumbers are with the slab held still, so by the reduced mass the stretch of a bond to one of its atoms is too low, by up to about half where that atom is much the lighter. The layer is held still too, so the stretch of a heavy atom's bond to one of its light atoms can be several times too low. The layer's copies are spectators, and whatever the equation names is added to them. Every structure has that same count, which stay whole on the slab but are arranged anew, and its energy is taken against the layer alone, as its own search arranged it, which needn't be the lowest way. What is added can squeeze the spectators into the rest of a small cell, which can cost more than on a wide face at this coverage. Only a metal atom that is added, bare or in a complex, may bond to spectators, and not if one of its ligands is their like. Any other bond to one counts as another species, and so as another step. Whether such a layer would form, or last at a process's temperature, isn't tested here.", "the_layer_alone_in_rev-vdW-DF2": {"copies_by_their_bonds": {"N to 3 Ru": 8}}, "known_errors": ["Against 9 binding energies of H, O and small molecules on Ru, Rh and Ir, derived from measurements, the mean absolute error was 0.33 eV (29% of the mean size) in rev-vdW-DF2, 0.49 (43%) in r²SCAN+rVV10, 0.33 (29%) in optB88-vdW and 0.29 (25%) in RPBE. In rev-vdW-DF2, all of them were too strong. RPBE's error is mostly that of NH₃ and two alkanes, which it binds too weakly or not at all. In rev-vdW-DF2, 7 differences between them of over 0.2 eV (0.61 on average) were 25% off, and 100% had the right sign. So rev-vdW-DF2 missed our pass mark (0.2 eV and 25%, with differences under 50% off and 85% right in sign). Trends between faces are barely tested. No measured case had a halogen, a precursor or a large ligand, or was on Mo or a compound.", "In all 26 whole reactions that were checked against tabulated enthalpies (of metal halides, carbonyls and RuO₄), all four methods put the way from the gaseous precursor to the film too far uphill, by a mean 1.6 to 1.9 eV a molecule (47% to 57% of the mean size). Their spread doesn't show this error, and how it's shared among the steps is unknown.", "That check is of clean faces. Among spectators only two values were checked, water's binding among O on Ru and CO's barrier to burning among O on Rh (with 0.44 of a layer, against the measured 0.5), and the mean absolute error was 0.18 eV (20% of the mean size) in rev-vdW-DF2, 0.33 (37%) in r²SCAN+rVV10, 0.18 (21%) in optB88-vdW and 0.27 (30%) in RPBE. These are too few for a pass.", "A lower arrangement may exist. A fragment that is no step's reactant has seldom had such a start.", "Of 161 random states and tops on covered faces, a search twice as long from another seed found one lower by over 0.1 eV for 29 (18%), by 1.12 eV at most, and only a higher one for 25. It found one for 1 of the 2 that had none.", "In 14 random cases with no spin in the narrower cells, VASP's r²SCAN+rVV10 gave the saddles' heights over their two ends within 0.008 eV of this program's on average (1.0% of their mean size), and 0.04 eV at worst."], "search": "The learned potential PET-MAD relaxed 56 starts, and then 48 changes to the lowest. The starts brought the free molecule down onto the layer or into a hole in it, or took its poses from the clean face, so a lower form may lie behind a barrier. Some were set aside, as it broke up (2 starts); two spectators came within bonding distance (2 starts). Another learned potential relaxed the lowest again. DFT relaxed 2 of the proposed structures.", "reaction": "RuOF4(g) → RuOF4*", "its_energy_eV": {"covered": {"rev-vdW-DF2": -4.3, "r²SCAN+rVV10": -5.22, "optB88-vdW": -4.38, "RPBE": -2.18, "range": "3.04 eV, 76% of their mean size (0.92 eV without RPBE)", "signs": "agree"}, "clean": {"rev-vdW-DF2": -4.61, "r²SCAN+rVV10": -5.4, "optB88-vdW": -4.69, "RPBE": -2.98}}, "rise_from_the_clean_face_eV": {"rev-vdW-DF2": 0.31, "r²SCAN+rVV10": 0.19, "optB88-vdW": 0.31, "RPBE": 0.81, "range": "0.62 eV, 153% of their mean size (0.12 eV without RPBE)", "signs": "agree"}, "entrance": "PET-MAD pressed the molecule through the layer onto the slab and lifted it off in several ways, and DFT relaxed only the highest point of the lowest one or two, with the height of its centre held and springs that keep its bonds from stretching far, which can raise it. A point whose layer then moved by over 0.8 Å is passed over, so the easiest way in may be lower. It lay 2.3 Å from the slab, and at -1.37 eV against the free molecule in rev-vdW-DF2. So no clear barrier over the gas was seen, but the potential may hide one further in. In rev-vdW-DF2 it takes 0.9 eV/Å to hold it there, so it's on a steep slope, and the top lies elsewhere.", "in_rev-vdW-DF2": {"bonded": "Ru to 3 Ru; F to 1 Ru (×3); O to 2 Ru", "bonded_on_the_clean_face": "Ru to 3 Ru; F to 1 Ru (×3); O to 2 Ru", "bonds_to_the_slab_Å": {"Ru1–Ru(s)": [2.52, 2.59, 2.68], "F2–Ru(s)": [2.2], "F3–Ru(s)": [2.2], "F5–Ru(s)": [2.16], "O6–Ru(s)": [2.02, 2.15]}, "own_bonds_Å": {"Ru1–F2": 2.05, "Ru1–F3": 2.06, "Ru1–F4": 1.92, "Ru1–F5": 2.0, "Ru1–O6": 1.96}, "bader_charge_e": -1.89, "bader_charges_e": {"Ru1": 1.42, "F2": -0.64, "F3": -0.63, "F4": -0.59, "F5": -0.62, "O6": -0.83}, "work_function_eV": {"the_layer_alone": 3.14, "with_it": 4.7}, "wavenumbers_cm-1": "92 98 128 151 169 181 192 230 257 289 310 332 411 442 453 485 529 561", "to_the_nearest_spectators_Å": ["F3–N(l) 2.60", "F2–N(l) 2.78", "F2–N(l) 2.85"], "structure_Å": "Ru1 0.00 0.00 1.94; F2 0.60 1.95 2.11; F3 -1.85 0.90 2.03; F4 -0.13 -0.13 3.85; F5 1.84 -0.77 2.05; O6 -0.71 -1.78 1.52; Ru(s) -1.16 -0.76 -0.17; Ru(s) 1.60 -0.72 -0.09; Ru(s) 0.23 1.67 -0.04; Ru(s) -2.40 1.55 0.01; Ru(s) 0.21 -2.97 -0.01; N(l) -3.84 2.31 1.12; N(l) 2.92 3.25 1.27; N(l) 0.31 4.64 1.21"}, "run_times": ["a search for a fragment's layers with the learned potential PET-MAD (104 atoms): 1,012 s on 16 vCPUs (AMD EPYC).", "anneals by molecular dynamics, and relaxations with a learned potential, and not DFT (80 atoms): 94 s on one shared H100.", "relaxations with a learned potential, and not DFT, 2 runs (80 to 86 atoms): 1 s each on one shared H100.", "rev-vdW-DF2 relaxation of a slab in our DFT code, 7 runs (80 to 86 atoms): 38 to 125 s each on 16 vCPUs (AMD EPYC, Intel Xeon).", "rev-vdW-DF2 single point on a slab in our DFT code, with a search for lower electronic states, 6 runs (80 to 86 atoms): 19 to 786 s each on 16 vCPUs (AMD EPYC, Intel Xeon).", "a search for a fragment's poses with the learned potential PET-MAD (70 atoms): 624 s on 16 vCPUs (AMD EPYC).", "a search for a fragment's poses among spectators with the learned potential PET-MAD (86 atoms): 722 s on 16 vCPUs (AMD EPYC).", "r²SCAN+rVV10 single point on a slab in our DFT code, with a search for lower electronic states, 4 runs (80 to 86 atoms): 102 to 1,068 s each on 16 vCPUs (AMD EPYC).", "optB88-vdW single point on a slab in our DFT code, with a search for lower electronic states, 4 runs (80 to 86 atoms): 37 to 579 s each on 16 vCPUs (AMD EPYC, Intel Xeon).", "RPBE single point on a slab in our DFT code, with a search for lower electronic states, 4 runs (80 to 86 atoms): 26 to 1,062 s each on 16 vCPUs (AMD EPYC, Intel Xeon).", "rev-vdW-DF2 force constants of an adsorbate by finite differences in our DFT code (86 atoms): 377 s on 16 vCPUs (AMD EPYC).", "rev-vdW-DF2 relaxation with a molecule's height held in our DFT code, with the learned potential PET-MAD choosing the steps, 2 runs (86 atoms): 406 to 858 s each on 16 vCPUs (AMD EPYC)."]}